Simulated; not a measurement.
{"formula": "SrYGa", "space_group": "Pnma", "property": "Bader charges", "method": {"name": "r²SCAN, with Bader's analysis of the density", "program": "our DFT code", "known_error": "In our tests on over 100 crystals, our DFT code's and VASP's mean charges of an element differed by 0.01 e in the median, and by about 0.3 e at most, in perchlorates, where our DFT code's match a calculation with all the electrons."}, "notes": ["A Bader charge is not an oxidation state: in a salt it's usually smaller, and in an alloy it also counts how the atoms share the space.", "Our own script averages the atoms' charges, and gives any maximum of the density on a bond between two like atoms of a non-metal or metalloid to those atoms.", "The remaining notes are on the crystal's structure and ground state.", "In an intermetallic compound, boride, carbide or silicide of a transition metal, the gap in r²SCAN can be too wide as well as too narrow."], "structure": {"cell": {"a": 8.365, "b": 5.102, "c": 8.621}, "sites": [["Sr", "4c", 0.0231, 0.25, 0.1761], ["Y", "4c", 0.1483, 0.25, 0.5859], ["Ga", "4c", 0.294, 0.25, 0.9035]], "relaxed_in": "r²SCAN", "starting_structure": "a calculated one from the Alexandria database"}, "values": {"mean_charges_e": {"Sr": 1.22, "Y": 1.36, "Ga": -2.58}, "mean_basin_volumes_Å3": {"Sr": 22.9, "Y": 21.5, "Ga": 47.5}}, "ground_state": {"method": "r²SCAN", "program": "our DFT code", "energy_above_hull_meV_per_atom": 72, "magnetic_order": "none"}, "run_times": {"this_property": ["Our DFT code, r²SCAN single point with Bader charges (12 atoms, 108 k-points): 39 s on 4 vCPUs (Intel Xeon)."]}}